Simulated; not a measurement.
{"formula": "C18H9N5", "space_group": "P-1", "property": "electric field gradients and quadrupole couplings", "method": {"name": "r²SCAN+rVV10", "program": "dft", "known_error": "In our tests on 74 crystals, 83 quadrupole couplings of various elements lay typically 10% from the measured ones, and within 25% four times in five, though small ones can be far off."}, "notes": ["The gradients are for atoms at rest. Vzz is the tensor's principal value of largest size. A coupling is the size of eQVzz/h, for the isotope's tabulated quadrupole moment Q (Stone, IAEA, INDC(NDS)-0833, 2021). A site's number counts its element's sites in the structure's order.", "Our tests had no ²H, and no ¹⁴N in a molecule. Where water or a CH₃, NH₃ or NH₄ group turns, a measured coupling is an average, and can be far smaller."], "caution": "Some of these results are doubtful; see the notes after them.", "structure": {"cell": {"a": 6.915, "b": 7.6, "c": 13.241, "alpha": 78.84, "beta": 77.65, "gamma": 75.14}, "sites": [["C", "2i", 0.1192, 0.263, 0.0986], ["C", "2i", 0.1467, 0.0437, 0.2733], ["C", "2i", 0.1653, 0.0868, 0.166], ["C", "2i", 0.1637, 0.8059, 0.4255], ["C", "2i", 0.184, 0.8575, 0.3154], ["C", "2i", 0.2246, 0.0571, 0.9922], ["C", "2i", 0.2259, 0.9531, 0.0986], ["C", "2i", 0.2398, 0.7216, 0.2486], ["C", "2i", 0.265, 0.7678, 0.1397], ["C", "2i", 0.2709, 0.5334, 0.2937], ["C", "2i", 0.2892, 0.9861, 0.899], ["C", "2i", 0.3007, 0.0916, 0.7933], ["C", "2i", 0.3012, 0.28, 0.7744], ["C", "2i", 0.3041, 0.3772, 0.6743], ["C", "2i", 0.3152, 0.0032, 0.7072], ["C", "2i", 0.3105, 0.2893, 0.5903], ["C", "2i", 0.3191, 0.1012, 0.6072], ["C", "2i", 0.3479, 0.792, 0.9034], ["H", "2i", -0.0099, 0.5408, 0.0851], ["H", "2i", 0.018, 0.4271, 0.2102], ["H", "2i", 0.1023, 0.1469, 0.325], ["H", "2i", 0.3146, 0.6584, 0.0922], ["H", "2i", 0.3045, 0.3485, 0.8381], ["H", "2i", 0.311, 0.3657, 0.5123], ["H", "2i", 0.3044, 0.5226, 0.6607], ["H", "2i", 0.3221, 0.8567, 0.7187], ["H", "2i", 0.3256, 0.0306, 0.5425], ["N", "2i", 0.0475, 0.4235, 0.1327], ["N", "2i", 0.1467, 0.7669, 0.5153], ["N", "2i", 0.1514, 0.2419, 0.9986], ["N", "2i", 0.2919, 0.3805, 0.3312], ["N", "2i", 0.3953, 0.6346, 0.9016]], "relaxed_in": "r²SCAN+rVV10", "starting_structure": "a measured one from the Crystallography Open Database"}, "values": {"sites": {"C1": {"Vzz_1e21_V_per_m2": 2.98, "asymmetry": 0.24}, "C2": {"Vzz_1e21_V_per_m2": 3.42, "asymmetry": 0.33}, "C3": {"Vzz_1e21_V_per_m2": 2.32, "asymmetry": 0.48}, "C4": {"Vzz_1e21_V_per_m2": -3.4, "asymmetry": 0.03}, "C5": {"Vzz_1e21_V_per_m2": -1.74, "asymmetry": 0.28}, "C6": {"Vzz_1e21_V_per_m2": 2.04, "asymmetry": 0.98}, "C7": {"Vzz_1e21_V_per_m2": 2.76, "asymmetry": 0.38}, "C8": {"Vzz_1e21_V_per_m2": -1.81, "asymmetry": 0.37}, "C9": {"Vzz_1e21_V_per_m2": 3.22, "asymmetry": 0.44}, "C10": {"Vzz_1e21_V_per_m2": -3.48, "asymmetry": 0.05}, "C11": {"Vzz_1e21_V_per_m2": -1.43, "asymmetry": 0.24}, "C12": {"Vzz_1e21_V_per_m2": 2.16, "asymmetry": 0.91}, "C13": {"Vzz_1e21_V_per_m2": 3.13, "asymmetry": 0.27}, "C14": {"Vzz_1e21_V_per_m2": 3.04, "asymmetry": 0.1}, "C15": {"Vzz_1e21_V_per_m2": 3.02, "asymmetry": 0.22}, "C16": {"Vzz_1e21_V_per_m2": 3.59, "asymmetry": 0.02}, "C17": {"Vzz_1e21_V_per_m2": 3.12, "asymmetry": 0.06}, "C18": {"Vzz_1e21_V_per_m2": -3.57, "asymmetry": 0.05}, "H1": {"Vzz_1e21_V_per_m2": 2.82, "asymmetry": 0.2, "isotope": "2H", "quadrupole_coupling_size_MHz": 0.195, "highest_NQR_line_MHz": 0.156}, "H2": {"Vzz_1e21_V_per_m2": 3.69, "asymmetry": 0.16, "isotope": "2H", "quadrupole_coupling_size_MHz": 0.255, "highest_NQR_line_MHz": 0.202}, "H3": {"Vzz_1e21_V_per_m2": 2.73, "asymmetry": 0.09, "isotope": "2H", "quadrupole_coupling_size_MHz": 0.188, "highest_NQR_line_MHz": 0.146}, "H4": {"Vzz_1e21_V_per_m2": 2.75, "asymmetry": 0.07, "isotope": "2H", "quadrupole_coupling_size_MHz": 0.19, "highest_NQR_line_MHz": 0.146}, "H5": {"Vzz_1e21_V_per_m2": 2.8, "asymmetry": 0.04, "isotope": "2H", "quadrupole_coupling_size_MHz": 0.193, "highest_NQR_line_MHz": 0.147}, "H6": {"Vzz_1e21_V_per_m2": 2.86, "asymmetry": 0.04, "isotope": "2H", "quadrupole_coupling_size_MHz": 0.198, "highest_NQR_line_MHz": 0.15}, "H7": {"Vzz_1e21_V_per_m2": 2.84, "asymmetry": 0.05, "isotope": "2H", "quadrupole_coupling_size_MHz": 0.196, "highest_NQR_line_MHz": 0.15}, "H8": {"Vzz_1e21_V_per_m2": 2.85, "asymmetry": 0.07, "isotope": "2H", "quadrupole_coupling_size_MHz": 0.197, "highest_NQR_line_MHz": 0.151}, "H9": {"Vzz_1e21_V_per_m2": 2.87, "asymmetry": 0.05, "isotope": "2H", "quadrupole_coupling_size_MHz": 0.198, "highest_NQR_line_MHz": 0.151}, "N1": {"Vzz_1e21_V_per_m2": -6.33, "asymmetry": 0.32, "Vzz_axis": "at 87° to the line to its nearest atom, an H", "isotope": "14N", "quadrupole_coupling_size_MHz": 3.13, "highest_NQR_line_MHz": 2.6}, "N2": {"Vzz_1e21_V_per_m2": -8.22, "asymmetry": 0.12, "Vzz_axis": "towards a neighbouring C", "isotope": "14N", "quadrupole_coupling_size_MHz": 4.06, "highest_NQR_line_MHz": 3.17}, "N3": {"Vzz_1e21_V_per_m2": -6.48, "asymmetry": 0.68, "Vzz_axis": "at 52° to its shortest bond (to C)", "isotope": "14N", "quadrupole_coupling_size_MHz": 3.2, "highest_NQR_line_MHz": 2.95}, "N4": {"Vzz_1e21_V_per_m2": -8.36, "asymmetry": 0.06, "Vzz_axis": "towards a neighbouring C", "isotope": "14N", "quadrupole_coupling_size_MHz": 4.13, "highest_NQR_line_MHz": 3.16}, "N5": {"Vzz_1e21_V_per_m2": -7.92, "asymmetry": 0.17, "Vzz_axis": "towards a neighbouring C", "isotope": "14N", "quadrupole_coupling_size_MHz": 3.91, "highest_NQR_line_MHz": 3.1}}}, "ground_state": {"method": "r²SCAN+rVV10", "program": "dft", "energy_above_hull_meV_per_atom": 274, "magnetic_order": "none"}, "notes_on_the_results": {"notes": ["By Löwdin's projections, N2's p orbital along the axis of Vzz holds 1.49 electrons, and the two across it 1.10 each on average; N4's p orbital along the axis of Vzz holds 1.49 electrons, and the two across it 1.10 each on average; N5's p orbital along the axis of Vzz holds 1.49 electrons, and the two across it 1.11 each on average. These counts move charge from anions to cations, so they compare only between sites with like neighbours, and to about 0.03 electron. In our tests such counts followed large changes of a gradient, but not always those of about 10%.", "Where the asymmetry is near 1, Vzz's sign and axis say little.", "The remaining notes are on the crystal's structure and ground state.", "Its volume ends 6% smaller than in the measured structure from which it began. The calculation leaves out thermal and zero-point expansion.", "In our tests on crystals of molecules, so narrow a gap in r²SCAN+rVV10 was typically 25 to 40% narrower than HSE06's, which may itself be too narrow."]}, "run_times": {"this_property": ["r²SCAN+rVV10 single point with electric field gradients (64 atoms, 72 k-points): 30 s on 16 vCPUs (Intel Xeon).", "r²SCAN+rVV10 single point (64 atoms, 72 k-points): 80 s on 16 vCPUs (Intel Xeon).", "Together these used 29 vCPU-minutes."]}}